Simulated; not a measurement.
{"formula": "Y6Rh2Ge", "space_group": "Immm", "property": "electric field gradients and quadrupole couplings", "method": {"name": "r²SCAN", "program": "dft", "known_error": "In our tests on 74 crystals, 83 quadrupole couplings of various elements lay typically 10% from the measured ones, and within 25% four times in five, though small ones can be far off."}, "notes": ["The gradients are for atoms at rest. Vzz is the tensor's principal value of largest size. A coupling is the size of eQVzz/h, for the isotope's tabulated quadrupole moment Q (Stone, IAEA, INDC(NDS)-0833, 2021). A site's number counts its element's sites in the structure's order."], "caution": "Some of these results are doubtful; see the notes after them.", "values": {"sites": {"Y1": {"Vzz_1e21_V_per_m2": 4.5, "asymmetry": 0.58}, "Y2": {"Vzz_1e21_V_per_m2": 1.09, "asymmetry": 0.33}, "Y3": {"Vzz_1e21_V_per_m2": -10.7, "asymmetry": 0.32}, "Rh1": {"Vzz_1e21_V_per_m2": 15.7, "asymmetry": 0.42}, "Rh2": {"Vzz_1e21_V_per_m2": -9.4, "asymmetry": 0.72}, "Ge1": {"Vzz_1e21_V_per_m2": -3.11, "asymmetry": 0.98, "isotope": "73Ge", "quadrupole_coupling_size_MHz": 14.7, "highest_NQR_line_MHz": 2.25}, "Ge2": {"Vzz_1e21_V_per_m2": 4.61, "asymmetry": 0.32, "Vzz_axis": "along b (towards a neighbouring Rh)", "isotope": "73Ge", "quadrupole_coupling_size_MHz": 21.9, "highest_NQR_line_MHz": 3.61}}}, "structure": {"cell": {"a": 9.383, "b": 9.649, "c": 10.11}, "sites": [["Y", "8l", 0, 0.3044, 0.2375], ["Y", "8m", 0.1905, 0, 0.169], ["Y", "8n", 0.2801, 0.3234, 0], ["Rh", "4g", 0, 0.1651, 0], ["Rh", "4i", 0, 0, 0.37], ["Ge", "2b", 0, 0.5, 0.5], ["Ge", "2d", 0.5, 0, 0.5]], "relaxed_in": "r²SCAN", "starting_structure": "a guess, made by putting other elements into a known structure and scaling its cell"}, "ground_state": {"method": "r²SCAN", "program": "dft", "energy_above_hull_meV_per_atom": 79, "magnetic_order": "none"}, "notes_on_the_results": {"notes": ["By Löwdin's projections, Ge1's p orbital along the axis of Vzz holds 1.14 electrons, and the two across it 1.11 each on average; Ge2's p orbital along the axis of Vzz holds 1.01 electrons, and the two across it 1.09 each on average. These counts move charge from anions to cations, so they compare only between sites with like neighbours, and to about 0.03 electron. In our tests an imbalance of under 0.2 electron followed the gradient poorly.", "At Y1, Y2, Y3, Rh1 and Rh2, a coarser mesh of k-points may change the gradient by up to a quarter, or by 0.04 × 10²¹ V/m² where it is small.", "Where the asymmetry is near 1, Vzz's sign and axis say little."]}, "run_times": {"this_property": ["r²SCAN single point with electric field gradients, 2 runs (18 atoms): 13 s (192 k-points) and 50 s (500 k-points) on 16 vCPUs.", "r²SCAN single point (18 atoms, 192 k-points): 31 s on 16 vCPUs (Intel Xeon).", "Together these used 25 vCPU-minutes."]}}